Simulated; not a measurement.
{"formula": "BaLaAu2Sb2", "space_group": "P6_3/mmc", "property": "Mössbauer parameters", "of": {"nucleus": "121Sb"}, "method": {"name": "r²SCAN+rVV10", "program": "dft", "known_error": "In our tests its isomer shifts missed 16 measured ones by 0.5 mm/s on average, and its quadrupole couplings missed 83 measured ones of various elements, three of them Sb's, by 10% in the median."}, "notes": ["The parameters are for atoms at rest. Velocities are for the γ ray of 37.13 keV. The coupling is eQVzz, for the ground level's tabulated quadrupole moment Q of −543 mb (Stone, IAEA, INDC(NDS)-0833, 2021).", "The isomer shift is against InSb, from the density at the nucleus by a straight line that is fitted to the measured shifts of 16 sites. In our tests that line put InSb itself at +0.47 mm/s, and not at zero. How well it ranks similar crystals hasn't been tested.", "Spin–orbit coupling is left out, which can move the gradients at and beside Au and Sb. In our tests it moved some heavy elements' by next to nothing, and Bi's in Bi₂Se₃ by over half."], "values": {"sites": {"Sb": {"isomer_shift_mm_per_s": 1.11, "quadrupole_coupling_mm_per_s": 8.17, "Vzz_1e21_V_per_m2": -18.6, "asymmetry": 0, "Vzz_axis": "along c"}}}, "structure": {"cell": {"a": 4.686, "c": 18.089}, "sites": [["Ba", "2a", 0, 0, 0], ["La", "2b", 0, 0, 0.25], ["Au", "4f", "1/3", "2/3", 0.1569], ["Sb", "4f", "1/3", "2/3", 0.6256]], "relaxed_in": "r²SCAN+rVV10", "starting_structure": "a calculated one, made by putting other elements into a structure from the Materials Project or the Crystallography Open Database and relaxing it with the learned potential PET-OMat"}, "ground_state": {"method": "r²SCAN+rVV10", "program": "dft", "energy_above_hull_meV_per_atom": 2, "magnetic_order": "none"}, "notes_on_the_results": {"notes": ["By Löwdin's projections, Sb's valence shell holds 1.58 s and 3.86 p electrons, of which the p orbital along the axis of Vzz holds 1.38 electrons, and the two across it 1.24 each on average. These counts move charge from anions to cations, so they compare only between sites with like neighbours, and to about 0.03 electron. In our tests an imbalance of under 0.2 electron followed the gradient poorly. In a few test crystals an s electron was worth about −19 mm/s of shift, and a p electron +1."]}, "run_times": {"this_property": ["r²SCAN+rVV10 single point with electric field gradients, 2 runs (12 atoms): 12 s (363 k-points) and 15 s (784 k-points) on 16 vCPUs (AMD EPYC).", "r²SCAN+rVV10 single point (12 atoms, 363 k-points): 16 s on 16 vCPUs (AMD EPYC).", "Together these used 11 vCPU-minutes."]}}